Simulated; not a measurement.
{"formula": "Pd6PtAu5", "space_group": "Immm", "property": "optical response and colour of a metal", "method": {"name": "r²SCAN", "program": "dft", "known_error": "In our tests on 21 metals, its reflectance near 633 nm missed the measured one by 4 percentage points in the median, but by 19 to 28 in copper, TiN and AuAl₂, and in an earlier test by 38 in VN."}, "notes": ["The spectrum is that of independent particles, without local fields or spin–orbit coupling. The free electrons' damping isn't calculated, but taken as 0.1 eV. The transitions between bands are smeared by 0.1 eV, and their lifetimes, which would smooth peaks and dips, are left out.", "A reflectance is a flat surface's at normal incidence, and the colour is that of its mirror reflection in daylight. They and ε are means over polarisations. The film is free-standing and has that mean ε, and the sunlight is AM1.5G. The sphere is far smaller than the wavelength, and a value for a range is a mean over photon energy.", "r²SCAN puts the filled d bands of Au too high, so any transitions from them begin too low, in a true metal by some tenths of an eV.", "The lowest plasmon is taken as the first energy at which ε₁ rises through zero with an ε₂ under 2, or under 5 if that zero is sharp."], "values": {"unscreened_plasma_energy_of_free_electrons_eV": 4.6, "least_unscreened_plasma_energy_over_polarisations_eV": 4.36, "polarisation_of_plasmon_and_onset": "along a", "lowest_plasmon_eV": null, "interband_onset_eV": null, "reflectance_percent": {"450 nm": 54, "550 nm": 61, "633 nm": 65, "650 nm": 66}, "permittivity_at_633_nm": {"ε1": -10, "ε2": 17}, "interband_ε2": {"0.5 eV": 93, "0.75 eV": 53, "1 eV": 38, "1.25 eV": 30, "1.5 eV": 24, "2 eV": 16, "3 eV": 11, "5 eV": 4.9}, "plasmonic_quality_−ε1/ε2_at_633_nm": 0.6, "colour_CIELAB": {"L*": 82, "a*": 1, "b*": 6, "C*": 6}, "sunlight_absorbed_by_an_opaque_piece_percent": 31, "daylight_through_a_10_nm_film_percent": 27, "width_of_hyperbolic_range_eV": 0.0, "absorption_of_a_small_sphere_in_water_um2_per_um3": {"400 to 700 nm": 19, "700 to 1350 nm": 4.1}, "mean_interband_ε2_from_800_to_2500_nm": 42}, "structure": {"cell": {"a": 4, "b": 7.93, "c": 12.088}, "sites": [["Pd", "4g", 0, 0.2451, 0], ["Pd", "8l", 0, 0.2518, 0.3342], ["Pt", "2b", 0, 0.5, 0.5], ["Au", "2c", 0.5, 0.5, 0], ["Au", "4i", 0, 0, 0.1664], ["Au", "4j", 0.5, 0, 0.334]], "relaxed_in": "r²SCAN", "starting_structure": "a calculated one from the Alexandria database"}, "ground_state": {"method": "r²SCAN", "program": "dft", "energy_above_hull_meV_per_atom": 30, "magnetic_order": "none"}, "notes_on_the_results": {"notes": ["The free electrons' plasma energy is 4.60 eV (4.9 along a, 4.4 along b and 4.5 along c). The plasmon is given for light polarised along a, where the crystal conducts best. That polarisation's ε₁ first rises through zero at 7.08 eV, but with an ε₂ of 3.4 that is too damped to count as a plasmon. With such a loss a zero counts only if its width is under a fifth of its energy, and this one's width is 6.42 eV. That polarisation has no plasmon up to 24 eV.", "For light polarised along a, the ε₂ of the transitions between bands is already over 1 at 0.3 eV, the lowest energy that is looked at, so no onset is given.", "At 633 nm, depending on the polarisation, it reflects 65% along a, 67% along b and 64% along c, a contrast of 3 points.", "The absorption of a small sphere of it in water has no strong, clear peak between 0.5 and 5 eV, but rises to 91 μm² per μm³ by 5 eV. The sphere's plasmon needs ε₁ near −3.5 and a small ε₂.", "From 6.19 eV to 7.07 eV, ε₁ is negative for one polarisation and positive for another. But to count as hyperbolic it has to be larger in size than ε₂ in both, and no such range is 0.05 eV wide. Within that stretch it comes nearest at 6.81 eV, where ε is −0.22 + 3.6i along a, 0.27 + 3.5i along b and −0.27 + 3.6i along c."]}, "run_times": {"this_property": ["r²SCAN single point with independent-particle optics (12 atoms, 324 k-points, 162-point k-mesh for the optics, 205 bands, k·p interpolation between the k-points): 5.7 min on 4 vCPUs (Intel Xeon)."]}}